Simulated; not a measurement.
{"material": "amorphous Zn₄₀In₂₈Sn₂₅Ga₇ oxide", "nominal_atomic_percent": {"Ga": 2.89, "In": 11.55, "O": 58.76, "Sn": 10.31, "Zn": 16.49}, "how_its_cells_were_made": "The learned potential PET-MAD-S 1.6 cooled 6 melts of about 97 atoms (starting temperature 3300 to 4100 K) at 73 to 91 K/ps, with its pressure corrected to DFT's, to 45% of their starting temperature, and then to 300 K in a few ps. VASP, in r²SCAN+rVV10 without spin, then relaxed each glass's atoms and volume at 0 K. Springs kept the hot anions from pairing. So fast a quench leaves more disorder than a real glass has, and the composition may really crystallise or unmix.", "cells": 6, "density": {"method": "The volume that VASP's r²SCAN+rVV10 gave after the learned potential's quench.", "known_error": "It was 4% from the measured density (root mean square) in 45 oxide glasses and dense films.", "g_per_cm3": 6.19}, "thermal_conductivity": {"method": "Calculated by the harmonic theory of Allen and Feldman, in r²SCAN+rVV10 without spin, by our plane-wave PAW DFT code. That relaxed each cell's atoms again at its volume, to 0.003 eV/Å, and found its force constants by perturbation theory, at 500 eV and Γ. They were interpolated to 4×4×4 wavevectors, with the long-ranged forces of the Born charges. A mode's diffusivity sums its couplings to the others by the heat flux, and we gave that sum's delta function a Gaussian's standard deviation of 0.99 to 1 meV, which is four spacings of the lower half of the modes. The modes have Bose–Einstein statistics, and the structure is frozen at every temperature. Anharmonicity, the long free paths of sound waves, any electrons' heat and a film's interfaces are left out.", "known_error": "It usually reads low, and it failed its check on films. For about 55 bulk oxide glasses at room temperature, it gave a median 0.8 of the measured value, and 0.65 to 1.1 for eight in ten. About a quarter of those were measured as diffusivities, which we multiplied by our own heat capacities. For 19 oxide and nitride films the median was 0.8 too, but that range was 0.5 to 1.6, and it predicted the changes between one laboratory's films no better than assuming none. In–Zn and In–Ga–Zn oxides read 0.45 to 0.75, and no oxide of Hf or Zr could be checked. Other temperatures are nearly unchecked, and the cold values can be much lower still, as Si₃N₄'s was at 100 K.", "numerical_tests": "In tests on three to fourteen oxide cells each, other k-points, a higher cutoff or HSE06 moved the value at 300 K by under 2%. Twice the atoms moved Al₂O₃'s by 2%, and SiO₂'s by −1 ± 8%. VASP's force constants, with our own sum, agreed within 3% in two cells.", "at_300_k_w_per_m_k": 0.763, "its_standard_error_over_the_cells": 0.01, "by_cell_at_300_k_w_per_m_k": {"1": 0.77, "2": 0.737, "3": 0.779, "4": 0.791, "5": 0.783, "6": 0.717}, "thermal_diffusivity_at_300_k_mm2_per_s": 0.301, "by_temperature_w_per_m_k": {"100 K": 0.443, "150 K": 0.573, "200 K": 0.661, "250 K": 0.721, "300 K": 0.763, "400 K": 0.813, "500 K": 0.84, "600 K": 0.857}}, "minimum_thermal_conductivity": {"method": "Cahill and Pohl's formula, for comparison, with the speeds of sound from Voigt's averages of VASP's r²SCAN+rVV10 elastic constants. For those a learned potential proposed how the ions follow a strain.", "known_error": "For about 75 oxides and nitrides, the value at 300 K was a median 1.0 times the measured one, and 0.7 to 1.6 for eight in ten. Such cells' Young's moduli average about a fifth under the measured ones, so the speeds are probably a tenth low.", "longitudinal_and_transverse_speeds_km_per_s": [4.99, 2.5], "at_300_k_w_per_m_k": 0.91, "at_high_temperature_w_per_m_k": 1.0}, "thermodynamics": {"method": "Our harmonic sums over the same r²SCAN+rVV10 modes of our DFT code, at constant volume.", "known_error": "They weren't checked against measurements. They leave out anharmonicity, expansion, the glass transition and the configurational entropy.", "heat_capacity_j_per_g_k": {"100 K": 0.187, "150 K": 0.269, "200 K": 0.332, "250 K": 0.377, "300 K": 0.41, "400 K": 0.451, "500 K": 0.474, "600 K": 0.488}, "vibrational_entropy_at_300_k_j_per_k_and_mole_of_atoms": 22.0, "zero_point_energy_mev_per_atom": 62.3}, "vibrations": {"method": "Our sums over the same harmonic r²SCAN+rVV10 modes and Allen–Feldman diffusivities of our DFT code, with the cells pooled. A participation ratio is 1 where all atoms share a mode's energy equally.", "known_error": "They weren't checked against measurements. In four cells of various glasses, VASP's wavenumbers agreed within about 5 cm⁻¹ (root mean square). So small a cell describes the lowest band poorly, and overstates a localised mode's participation ratio.", "columns": ["per cent of the modes", "their mean diffusivity in mm²/s", "per cent of the conductivity at 300 K", "their mean participation ratio at Γ", "per cent of the infrared intensity at Γ, by the Born charges of every cell"], "by_wavenumber_per_cm": {"0 to 50": [1.8, 0.844, 6.6, 0.18, 0.3], "50 to 100": [9.8, 0.454, 18.6, 0.29, 1.2], "100 to 150": [12.4, 0.391, 20.0, 0.33, 2.2], "150 to 200": [10.2, 0.357, 14.5, 0.38, 4.0], "200 to 250": [8.9, 0.278, 9.5, 0.39, 5.9], "250 to 300": [7.2, 0.209, 5.5, 0.35, 6.8], "300 to 350": [6.2, 0.18, 3.9, 0.28, 10.6], "350 to 400": [5.7, 0.196, 3.6, 0.23, 12.3], "400 to 450": [6.1, 0.212, 3.9, 0.23, 13.4], "450 to 500": [6.3, 0.225, 3.9, 0.24, 13.5], "500 to 550": [6.3, 0.229, 3.7, 0.24, 10.5], "550 to 600": [6.1, 0.208, 3.0, 0.21, 7.5], "600 to 650": [5.1, 0.176, 1.9, 0.16, 4.8], "650 to 700": [4.2, 0.128, 1.0, 0.12, 3.5], "700 to 750": [2.8, 0.065, 0.3, 0.07, 2.5], "750 to 800": [0.8, 0.02, 0.0, 0.03, 0.7], "800 to 850": [0.2, 0.03, 0.0, 0.03, 0.3]}}, "dielectric_response": {"method": "Perturbation theory in r²SCAN+rVV10 by our DFT code, on a shifted 2×2×2 mesh, with the ions' part from the harmonic modes at Γ. One soft mode can dominate that part in a cell, so these are medians over every cell.", "known_error": "These weren't themselves checked against measurements. In 356 oxide cells both constants were a median 2% above those of a method in VASP, whose static constant erred by about 25% against measured oxides. That one was 1.6 to 1.8 times too high for five of nine films with much La or Zr, and only 0.4 to 0.6 of the four highest measured constants, those of Nb₂O₅, SrTa₂O₆, LaLuO₃ and a bismuth borate.", "electronic_dielectric_constant": 4.32, "static_dielectric_constant": 14.1, "mean_born_charges_e": {"Ga": 2.92, "In": 3.24, "O": -2.07, "Sn": 3.95, "Zn": 2.15}}, "run_times": ["r²SCAN+rVV10 relaxation, perturbation theory with a field and Allen–Feldman sums in our DFT code, 6 runs (97 atoms): 587 to 703 s each on 16 vCPUs (AMD EPYC)."]}